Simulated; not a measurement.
{"formula": "CrTiSe4", "space_group": "P2/m", "property": "magnetocrystalline anisotropy and orbital moments", "method": {"name": "r²SCAN with spin–orbit coupling, in the projected form, by second variation, summed by tetrahedra", "program": "dft", "known_error": "On 20 ferromagnetic metals in our tests, given their measured structures and orders, it had the measured easy direction for 16 and the anisotropy constant within a factor of two for 10, but another order can reverse its sign. r²SCAN has no unique form for spins that can tilt. On 60 random magnets with small cells, in the DFT code but with smearing, older PAW data and coarser k-meshes, the spin–orbit part in its multicollinear form, which we trust less, differed from the projected form's by a median of 21%, and had the other sign for 6. In the projected form, second variation came within 10% of self-consistent runs for 56 of the 58 of those that had both."}, "notes": ["The anisotropy is for 0 K, and includes the dipolar energy. We haven't tested the orbital moments against measurements.", "An element's sites are numbered as they come in the structure.", "The remaining notes are on the crystal's structure and ground state.", "Without a U, r²SCAN+rVV10 can turn an insulating sulfide or selenide with moments into a metal, as r²SCAN did GaV₄S₈ in our tests, though most such metals had no gap in HSE06 either.", "r²SCAN+rVV10 can give a metal moments that are too large, or that the real one lacks, and can choose the wrong order."], "caution": "Some of these results are doubtful; see the notes after them.", "structure": {"cell": {"a": 5.936, "b": 3.517, "c": 6.569, "beta": 107.88}, "sites": [["Cr", "1a", 0, 0, 0], ["Ti", "1e", 0.5, 0.5, 0], ["Se", "2m", 0.2486, 0, 0.7532], ["Se", "2n", 0.242, 0.5, 0.242]], "relaxed_in": "r²SCAN+rVV10", "starting_structure": "a calculated one from the Alexandria database"}, "values": {"anisotropy_constant_MJ_per_m3": 0.039, "anisotropy_energy_meV_per_magnetic_atom": 0.032, "easy_axis": "b", "hard_axis": "[1 0 −0.97]", "direction_is_clear_of_the_k_point_error": false, "spin_magnetisation_T": 0.21, "orbital_moments_μB": {"spins along b": {"Cr": -0.002, "Ti": 0.003, "Se1": 0.005, "Se2": 0.01}, "spins along [1 0 0.87]": {"Cr": -0.003, "Ti": 0.002, "Se1": 0.003, "Se2": 0.009}}}, "ground_state": {"method": "r²SCAN+rVV10", "program": "dft", "energy_above_hull_meV_per_atom": 35, "magnetic_order": "ferromagnetic"}, "notes_on_the_results": {"notes": ["Spin–orbit coupling is added to the collinear state by second variation. In r²SCAN the spin moments within atomic spheres are Cr 2.63, Ti 0.06, Se1 −0.09, Se2 −0.11 μB.", "The easiest direction comes out as b. Spins along [1 0 0.87] cost 0.032 meV per magnetic atom more, and along [1 0 −0.97], the hardest, 0.291. The barrier between the first two is K = 0.039 MJ/m³, to within about 0.115 from the k-points and how they are summed. K is too near its error, so which direction is easier isn't settled.", "In meV per magnetic atom, the energy along [1 0 0.87] less that along b is made of +0.011 from spin–orbit coupling in second variation with smearing, −0.005 from removing the smearing and +0.026 from the dipolar fields between the atoms (without a sample's shape). Half the change in each element's spin–orbit energy is Cr −0.008, Ti +0.010, Se −0.006. That splits what two elements cause together equally between them, and would add up to the first part if second order were exact. Here the shares add up to −0.003, which is far from it, so they are at best a rough guide to which element causes the anisotropy.", "Orbital moments are means over a site's atoms, projected on orthogonalised (Löwdin) atomic orbitals, in second variation, and positive where parallel to the atom's spin.", "The anisotropy field 2|K|/M would be 0.46 T and the hardness 1.04, but no field, magnetic hardness or energy product is given as a value, since K's sign isn't settled.", "The dipolar part is summed over the spin density of the run without spin–orbit coupling. It leaves out each atom's field on itself, taking an atom to be all the points that lie nearest to it.", "In its projected form, r²SCAN sees the spin density only along the direction that is being tested, so a tilt of the spins away from that direction has no exchange field.", "The finest k-mesh has 7,776 points. The directions' energies are summed on it by tetrahedra, which have no smearing but converge more slowly with the k-mesh. The density, the spin and orbital moments and the elements' shares have a Gaussian smearing of 0.1 eV. The PAW data and the cutoff, of 528 eV, are the defaults of the DFT code.", "The remaining notes are on the crystal's structure and ground state.", "Another structure of this formula, one from Alexandria in space group P2/m too but with its atoms arranged differently, lies 10 meV per atom below the crystal."]}, "run_times": {"this_property": ["r²SCAN single point (6 atoms, 288 k-points, spin-polarised): 25 s on 4 vCPUs (Intel Xeon).", "NumPy and SciPy, dipolar sum over the spin density: 3 s on 4 vCPUs (Intel Xeon).", "r²SCAN single point with force-theorem magnetic anisotropy, continued from the converged state, 2 runs (6 atoms, 288 k-points, spin-polarised): 4.0 min (2,304-point k-mesh for the non-self-consistent bands) and 8.5 min (7,776-point k-mesh for the non-self-consistent bands) on 4 vCPUs (Intel Xeon).", "Together these used 52 vCPU-minutes."]}}